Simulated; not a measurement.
{"formula": "Zr13Pt2", "space_group": "P-1", "property": "electric field gradients and quadrupole couplings", "method": {"name": "r²SCAN", "program": "dft", "known_error": "These runs use's own PAW data, which differ from the ground state's."}, "notes": ["The gradients are for atoms at rest. Vzz is the tensor's principal value of largest size. A coupling is the size of eQVzz/h, for the isotope's tabulated quadrupole moment Q (Stone, IAEA, INDC(NDS)-0833, 2021). A site's number counts its element's sites in the structure's order.", "Spin–orbit coupling is left out, which can move the gradients at and beside Pt. In our tests it moved some heavy elements' by next to nothing, and Bi's in Bi₂Se₃ by over half.", "We haven't compared a gradient at Pt with measurement, so the known error doesn't cover it."], "caution": "Some of these results are doubtful; see the notes after them.", "values": {"sites": {"Zr1": {"Vzz_1e21_V_per_m2": 5.6, "asymmetry": 0.42, "isotope": "91Zr", "quadrupole_coupling_size_MHz": 23.8, "highest_NQR_line_MHz": 6.93}, "Zr2": {"Vzz_1e21_V_per_m2": -3.89, "asymmetry": 0.2, "isotope": "91Zr", "quadrupole_coupling_size_MHz": 16.6, "highest_NQR_line_MHz": 4.93}, "Zr3": {"Vzz_1e21_V_per_m2": 3.21, "asymmetry": 0.43, "isotope": "91Zr", "quadrupole_coupling_size_MHz": 13.7, "highest_NQR_line_MHz": 3.96}, "Zr4": {"Vzz_1e21_V_per_m2": 3.22, "asymmetry": 0.15, "isotope": "91Zr", "quadrupole_coupling_size_MHz": 13.7, "highest_NQR_line_MHz": 4.1}, "Zr5": {"Vzz_1e21_V_per_m2": 7.53, "asymmetry": 0.77, "isotope": "91Zr", "quadrupole_coupling_size_MHz": 32.0, "highest_NQR_line_MHz": 8.8}, "Zr6": {"Vzz_1e21_V_per_m2": 4.73, "asymmetry": 0.99, "isotope": "91Zr", "quadrupole_coupling_size_MHz": 20.1, "highest_NQR_line_MHz": 5.33}, "Zr7": {"Vzz_1e21_V_per_m2": -3.45, "asymmetry": 0.32, "isotope": "91Zr", "quadrupole_coupling_size_MHz": 14.7, "highest_NQR_line_MHz": 4.32}, "Pt": {"Vzz_1e21_V_per_m2": 5.66, "asymmetry": 0.93, "Vzz_axis": "at 36° to its shortest bond (to Zr)"}}}, "structure": {"cell": {"a": 5.705, "b": 7.541, "c": 8.501, "alpha": 67.66, "beta": 78.91, "gamma": 82.21}, "sites": [["Zr", "1a", 0, 0, 0], ["Zr", "2i", 0.0522, 0.4266, 0.7115], ["Zr", "2i", 0.217, 0.1798, 0.2235], ["Zr", "2i", 0.2531, 0.5946, 0.9465], ["Zr", "2i", 0.2826, 0.9991, 0.6486], ["Zr", "2i", 0.4608, 0.3668, 0.4201], ["Zr", "2i", 0.486, 0.7908, 0.1402], ["Pt", "2i", 0.1405, 0.7814, 0.4294]], "relaxed_in": "r²SCAN", "starting_structure": "a calculated one from the Alexandria database"}, "ground_state": {"method": "r²SCAN", "program": "dft", "energy_above_hull_meV_per_atom": 68, "magnetic_order": "none"}, "notes_on_the_results": {"notes": ["By Löwdin's projections in the DFT code, Pt's d orbitals hold 8.87 electrons, and dxy + dx²−y² − (dxz + dyz)/2 − dz² is +0.03, with z along the axis of Vzz. These counts move charge from anions to cations, so they compare only between sites with like neighbours, and to about 0.03 electron. A positive imbalance makes Vzz more positive, but uneven p orbitals, which aren't counted, often outweigh it.", "The gradient at Pt is what is left of large parts that cancel.", "At Zr1, Zr2, Zr3, Zr4, Zr5, Zr6 and Zr7, a coarser mesh of k-points may change the gradient by up to a quarter, or by 0.04 × 10²¹ V/m² where it is small.", "Where the asymmetry is near 1, Vzz's sign and axis say little."]}, "run_times": {"this_property": ["r²SCAN single point with electric field gradients (15 atoms, 616 k-points): 2.3 min on 16 vCPUs (Intel Xeon).", "r²SCAN single point with electric field gradients on a coarser k-mesh as a check (15 atoms, 315 k-points): 44 s on 16 vCPUs (Intel Xeon).", "r²SCAN single point (15 atoms, 315 k-points): 43 s on 16 vCPUs (Intel Xeon).", "Together these used 60 vCPU-minutes."]}}